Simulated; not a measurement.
{"formula": "CdSe0.371S0.629", "space_group": "F-43m", "property": "random alloy", "of": {"alloy": "CdSe1-xSx", "x": 0.629}, "method": {"name": "r²SCAN+rVV10 on a special quasirandom cell of 70 atoms, at 0 K and without the entropy of mixing; the gap is HSE06's without spin–orbit coupling, self-consistent on one k-point, plus what a dense mesh adds in the end members, and with degenerate band edges averaged", "program": "The DFT code, and icet 4.0 for the arrangement", "known_error": "In our tests on 14 alloys of tetrahedral semiconductors, the gap (with spin–orbit coupling, where that was calculated) was on average 0.2 eV narrower than the measured one (mostly at low temperature); outside the nitrides the bowing was on average 0.1 eV off, and usually too small; and six alloys' interaction parameters lay on average 0.03 eV from those fitted to phase diagrams, usually above."}, "notes": ["The distances are means over each shared site's 4 nearest atoms.", "The formation energy is relative to hcp Cd, orthorhombic S₈ and trigonal Se.", "Our list of phases has no other structure of this formula, so none was compared."], "values": {"band_gap_eV": 1.87, "band_gap_with_spin_orbit_eV": 1.81, "gap_type": "direct", "valence_top_at": "Γ", "conduction_bottom_at": "Γ", "bowing_at_this_x_eV": 0.19, "end_members_gaps_in_this_structure_eV": {"CdSe": 1.52, "CdS": 2.14}, "mixing_energy_meV_per_atom": 3.5, "interaction_parameter_eV_per_shared_site": 0.03, "formation_energy_eV_per_atom": -0.759, "density_g_per_cm3": 5.13, "volume_Å3_per_atom": 26.22, "volume_above_vegards_law_percent": -0.1, "mean_nearest_neighbour_distances_Å": {"Cd–Se": 2.63, "Cd–S": 2.54}}, "structure": {"cell": {"a": 5.942}, "sites": [["Cd", "4a", 0, 0, 0], [{"Se": 0.371, "S": 0.629}, "4c", 0.25, 0.25, 0.25]], "relaxed_in": "r²SCAN+rVV10", "starting_structure": "one between the relaxed CdSe and CdS, both begun in the structure of CdSe, which is a calculated one from the Materials Project"}, "ground_state": {"method": "r²SCAN+rVV10", "program": "dft", "energy_above_hull_meV_per_atom": 5}, "notes_on_the_results": {"notes": ["The gap with spin–orbit coupling is HSE06's, less the 0.06 eV that the coupling takes from r²SCAN+rVV10's gap in this cell.", "The structure is the supercell's average, in CdSe's symmetry, and the atoms lie up to 0.15 Å from its sites. A learned potential took the relaxation's first steps, and DFT finished it."]}, "run_times": {"this_property": ["r²SCAN+rVV10 single point, 6 runs (2 atoms): from 4 s (9×9×9 k-mesh) to 6 s (280 k-points) on 4 vCPUs, summing to 30 s.", "r²SCAN+rVV10 relaxation, 2 runs (2 atoms, 4 steps): 5 s (7×7×7 k-mesh) and 5 s (6×6×6 k-mesh) on 4 vCPUs.", "r²SCAN+rVV10 relaxation (70 atoms, 2×2×2 k-mesh, 3 steps): 73 s on 16 vCPUs (AMD EPYC).", "r²SCAN+rVV10 single point with band energies, 6 runs (2 atoms): from 4 s to 5 s (both of those: 6×6×6 k-mesh, bands at 45 k-points) on 4 vCPUs, summing to 25 s.", "r²SCAN+rVV10 single point with band energies (70 atoms, 1 k-point, bands at 1 k-point): 14 s on 16 vCPUs (AMD EPYC).", "The learned potential PET-MAD, first guess at the structure, which DFT may not use (2 atoms): 13 s on 4 vCPUs (AMD EPYC).", "The learned potential PET-MAD, relaxations of the shaken end members, with the choice of their supercell (70 atoms): 46 s on 4 vCPUs (AMD EPYC).", "HSE06 single point with band energies, 4 runs (2 atoms, bands at 2 k-points): from 6 s (35 k-points) to 11 s (7×7×7 k-mesh) on 16 vCPUs (AMD EPYC), summing to 34 s.", "icet and the learned potential PET-MAD, search for a special quasirandom structure, and its relaxation to start DFT from (70 atoms): 31 s on 4 vCPUs (AMD EPYC).", "r²SCAN+rVV10+SOC single point with band energies, 2 runs (2 atoms, 35 k-points, bands at 2 k-points): 6 to 7 s each on 4 vCPUs (AMD EPYC).", "r²SCAN+rVV10+SOC single point with band energies (70 atoms, 1 k-point, bands at 1 k-point): 80 s on 16 vCPUs (AMD EPYC).", "HSE06 single point with unfolded bands (70 atoms, 1 k-point, bands at 1 k-point): 8.2 min on 16 vCPUs (AMD EPYC).", "Together these used 3.3 vCPU-hours.", "Its runs, timed or not, include those on its pure end members."]}}